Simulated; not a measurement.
{"property": "core-level binding energies and their shifts (XPS)", "surface": "Si(100)-(2×1), with one H on each dimer atom", "species": "GaCl3 (gallium trichloride), after a reaction on the surface. 1 of its Cl is bonded to 1 Si of the surface; its Ga is bonded to 1 Si of the surface. It has gone into one of the slab's bonds. Within the slab 1 Si–Si bond opened.", "structure_from": "r²SCAN+rVV10 in our DFT code relaxed it, after a search with a learned potential. That search was for the whole adsorbate and met this product on the way, so other products may lie lower, and the barrier to it wasn't calculated. In that functional it lies at -0.78 eV from the clean slab and the free adsorbate.", "series": ["Core levels of the products of the adsorption of compounds of Ga on Si(100)-(2×1), with one H on each dimer atom, changing the ligands", "Core levels of the products of the adsorption of the compounds MCl3 on Si(100)-(2×1), with one H on each dimer atom, changing the central atom M", "Core levels of the products of the adsorption of GaCl3 on the metals, nitrides and oxides that meet in selective deposition, changing the surface", "Core levels of the products of the adsorption of GaCl3 on Si(100), changing how the surface is ended"], "slab": "The slab was cut from the bulk crystal, with 7 atomic layers and an H-capped back. The lowest 2 layers and their H are held. Here its cell has 56 Si, 24 H, Ga and 3 Cl in all, on 1.18 nm², which makes 0.85 of the added species per nm². This is the flat monohydride, whereas a wafer that was last cleaned in HF is rougher and richer in H.", "definition": "A binding energy is the energy that takes one electron out of that atom's core shell, with the other electrons relaxed and the nuclei held, as in the main line of an X-ray photoelectron spectrum (XPS). It counts from the clean face's vacuum level, with the substrate's own lines held where they are on the clean face, as spectra are aligned in practice. A measured spectrum counts from the sample's Fermi level, and so lies several eV lower, so it's the distances between the lines here, the substrate's included, that compare with one. A shift is this line less the other, so that a positive one is a higher binding energy. Its initial-state part is the change in the depth of the shell's Kohn–Sham level without a hole, and its final-state part is the rest, which is negative where the hole is better screened. Satellites, multiplets and vibrations are left out.", "method": "Plane-wave PAW DFT in VASP 6.6.1, in r²SCAN, HSE06 and PBEsol, all on that one structure, with a cutoff of 450 eV, real-space projectors, Gaussian smearing of 0.05 eV, a shifted 2×2 mesh, and the Coulomb kernel cut off across the vacuum. The PAW files are Si_GW, H, Ga_d and Cl_GW. Each energy is the difference of two self-consistent total energies, with and without the hole (ΔSCF). The hole is spherical and has no spin, and the rest of the core is frozen. The runs have no spin. The electron leaves the slab. Our own classical correction turns the thin slab, with a hole in every cell, into a thick solid with one hole. It treats the hole as a charge in a layered dielectric (after Komsa and Pasquarello, Phys. Rev. Lett. 110, 095505, 2013), whose permittivity is the slab's own answer to a field in r²SCAN. With a hole the bands' fillings are held, with few or no empty bands, so VASP's warnings of too few bands and of their order are expected. The energy is minimised until a step gains under 3 meV, or for at most 16 steps (twice, if those still gain over 30), in PBEsol from the ground state's orbitals, and then in each other functional from the last one's. That aims at the state which grows out of the ground state, though where the hole pulls an empty level down, electrons can drift into it. HSE06 took one point of that mesh, plus r²SCAN's change from there to the whole mesh. Charges are Bader's, from critic2, and count the hole's own. They're only a rough guide to a shift, since a hole makes its atom's basin swell, and the border between two atoms of one element moves easily. So a species' gain of Bader electrons overstates what the hole draws from the slab, most of all where its atom is bonded to the surface. A bond here is a distance within about 0.4 Å of the sum of two covalent radii.", "scale": "The calculation gives only differences, so each functional is made to match one measured line of each element, which no shift depends on: Ga 2p3/2 at 1116.4 eV from the Fermi level in gallium (as given by the X-Ray Data Booklet), with HSE06 made to match r²SCAN on GaMe3 gas instead; Cl 2p3/2 at 207.39 eV in HCl gas (as given by Beach, 1985); Si 2p3/2 at 107.1 eV in SiH4 gas (our estimate from the 107.3 eV that Ozaki et al., 2016 give for Si 2p, which we take for the doublet's centre). ", "known_errors": "Our lab check was on bare and ended faces of Si, Ge, diamond and SiC, small organic molecules on Si and Ge, and bare III–V faces. r²SCAN missed 31 measured shifts between two lines of one element in one sample by 0.12 eV on average, or 25% of their mean size (HSE06 by 0.12 eV and PBEsol by 0.14 eV), and by 0.6 at most, and had the right sign in 24 of the 25 of 0.2 eV or more. It missed 6 distances between lines of unlike elements by 0.17 eV on average, or 0.06% (HSE06 by 0.16 eV and PBEsol by 0.24 eV), and by 0.3 at most. In a change of those from one species or surface to another it missed by 0.23 eV, or 25% of the changes' mean size. That met our own marks. It had no case like this one, with such a species on this sort of substrate, so these values' errors may be larger. The scale of Ga is set in a metallic crystal, and carries over to other materials less well. On such scales r²SCAN's binding energies of gases were off from measurements by -0.1 to +0.1 eV for Sn, -1.2 to -0.3 eV for Ti, -1.1 to -0.3 eV for Cr, +0.3 to +0.4 eV for Fe and +0.2 to +0.9 eV for Co (at most 0.3%), and no other element was tested. A distance between such a line and another element's has that error too, and shifts between like compounds should be surer. On the molecules by which we chose the PAW files, r²SCAN's shifts differed on average from those of all-electron PySCF, whose whole core relaxes, by 0.04 eV for Ga (2%; 4 molecules; 0.29 eV in the final-state part alone), 0.09 eV for Cl (3%; 7 molecules; 0.03 eV in the final-state part alone) and 0.18 eV for Si (7%; 6 molecules; 0.11 eV in the final-state part alone). In tests on a few insulators and semiconductors, a line moved by 0.03 eV on average and 0.16 at most with the holes twice as far apart, at the same coverage (21 holes, in PBEsol); by 0.03 eV on average and 0.10 at most with a thicker slab (9 holes, in PBEsol); by 0.01 eV on average and 0.08 at most with a finer k-mesh (15 holes, in PBEsol); by 0.03 eV on average and 0.13 at most with a cutoff of 600 eV and exact projectors (9 holes, in r²SCAN). No shift of a surface species from a free molecule was checked against measurements, and such a one also has the error of the face's vacuum level. The lines are for this coverage, and include the field of the species in the other cells. In three PBEsol tests outside metals, a quarter of the coverage moved a line by 0.14 to 0.37 eV, or 14 to 27% of the species' change to the vacuum level. A line also depends on its structure: bonds 0.02 Å shorter moved one molecule's Hf 4f by 0.22 eV.", "substrate": {"about": "Its own lines are of a hole on one atom near the clean slab's middle, which is only 4 Å under its outermost atoms, moved by their initial-state shifts to the mean of that element's atoms there.", "binding_energy_eV": {"Si 2p3/2": {"r²SCAN": 103.85, "HSE06": 103.91, "PBEsol": 103.99}}, "standard_deviation_of_those_atoms'_levels_in_r²SCAN_eV": {"Si": 0.17}, "electronic_permittivity_in_the_slab's_middle_in_r²SCAN": 11.2, "change_of_the_vacuum_level_from_the_clean_face's_in_r²SCAN_eV": 0.98}, "lines": [{"line": "Ga 2p3/2", "atom": "Ga1", "which_is": "Ga in Cl3Ga, bonded to 3 Cl, and to Si of the surface", "atoms_like_it_with_itself": 1, "bond_lengths_ang": {"Cl": [2.15, 2.15, 2.56], "surface Si": [2.37]}, "height_over_the_clean_face's_outermost_heavy_atom_ang": 2.3, "binding_energy_eV": {"r²SCAN": 1122.47, "HSE06": 1122.52, "PBEsol": 1122.24}, "in_r²SCAN": {"bader_charge_without_and_with_the_hole_e": [1.09, 1.07], "species'_gain_of_bader_electrons_with_the_hole": 0.67, "correction_for_the_hole's_images_already_included_eV": 2.84}}, {"line": "Cl 2p3/2", "atom": "Cl2", "which_is": "Cl in Cl3Ga, bonded to Ga, and to Si of the surface", "atoms_like_it_with_itself": 1, "bond_lengths_ang": {"Ga": [2.56], "surface Si": [2.13]}, "height_over_the_clean_face's_outermost_heavy_atom_ang": 2.0, "binding_energy_eV": {"r²SCAN": 204.46, "HSE06": 204.44, "PBEsol": 204.38}, "in_r²SCAN": {"bader_charge_without_and_with_the_hole_e": [-0.72, -0.04], "species'_gain_of_bader_electrons_with_the_hole": 0.31, "correction_for_the_hole's_images_already_included_eV": 2.69}}, {"line": "Cl 2p3/2", "atom": "Cl3", "which_is": "Cl in Cl3Ga, bonded to Ga", "atoms_like_it_with_itself": 2, "bond_lengths_ang": {"Ga": [2.15]}, "height_over_the_clean_face's_outermost_heavy_atom_ang": 3.4, "binding_energy_eV": {"r²SCAN": 203.11, "HSE06": 203.09, "PBEsol": 203.12}, "in_r²SCAN": {"bader_charge_without_and_with_the_hole_e": [-0.58, 0.1], "species'_gain_of_bader_electrons_with_the_hole": 0.38, "correction_for_the_hole's_images_already_included_eV": 3.03}}, {"line": "Si 2p3/2", "atom": "Si4", "which_is": "surface Si bonded to H and 2 Si, and to Cl of the species", "atoms_like_it_with_itself": 1, "bond_lengths_ang": {"H": [1.49], "Si": [2.34, 2.34], "species Cl": [2.13]}, "height_over_the_clean_face's_outermost_heavy_atom_ang": 0.0, "binding_energy_eV": {"r²SCAN": 105.2, "HSE06": 105.28, "PBEsol": 105.17}, "shifts": [{"from": "the substrate's own line", "eV": {"r²SCAN": 1.35, "HSE06": 1.37, "PBEsol": 1.18}, "initial-state_part_in_r²SCAN_eV": 0.93, "final-state_part_in_r²SCAN_eV": 0.42}], "in_r²SCAN": {"bader_charge_without_and_with_the_hole_e": [1.12, 0.09], "correction_for_the_hole's_images_already_included_eV": 2.47}}, {"line": "Si 2p3/2", "atom": "Si5", "which_is": "surface Si bonded to H and 2 Si, and to Ga of the species", "atoms_like_it_with_itself": 1, "bond_lengths_ang": {"H": [1.5], "Si": [2.35, 2.35], "species Ga": [2.37]}, "height_over_the_clean_face's_outermost_heavy_atom_ang": 0.1, "binding_energy_eV": {"r²SCAN": 104.02, "HSE06": 104.06, "PBEsol": 104.11}, "shifts": [{"from": "the substrate's own line", "eV": {"r²SCAN": 0.17, "HSE06": 0.15, "PBEsol": 0.12}, "initial-state_part_in_r²SCAN_eV": -0.12, "final-state_part_in_r²SCAN_eV": 0.29}], "in_r²SCAN": {"bader_charge_without_and_with_the_hole_e": [0.51, -0.56], "correction_for_the_hole's_images_already_included_eV": 2.54}}], "agreement_of_the_functionals": {"shifts_whose_sign_they_agree_on": 2, "shifts_whose_sign_they_disagree_on": 0, "their_mean_span": "0.12 eV, or 16% of the shifts' mean size"}, "clean_face's_top_atoms'_binding_energies_in_r²SCAN_eV": ["Si bonded to H and 3 Si, 0.0 Å deep: 104.12", "Si bonded to 4 Si, 1.2 Å deep: 103.87"], "structure": {"about": "In Å, with z along the outward normal. The atoms with lines are numbered, and the rest of the species and the slab's nearest atoms follow.", "cell_ang": [[10.872, 0.0, 0.0], [0.0, 10.872, 0.0], [0.0, 0.0, 23.0]], "atoms": ["Ga1 0.00 0.00 0.00", "Cl2 -1.76 1.83 -0.28", "Cl3 1.33 1.21 1.19", "Si4 -2.32 2.35 -2.27", "Si5 0.72 -0.70 -2.15", "Cl -1.25 -1.30 1.18", "H -3.34 3.37 -1.93", "H 1.74 -1.72 -1.75", "Si -0.66 3.47 -3.48", "Si -3.45 0.68 -3.47", "Si -0.80 -1.93 -3.46", "Si 1.95 0.82 -3.45", "H -2.25 -3.26 -0.86", "H 3.28 2.28 -0.85", "Si -2.10 4.88 -4.75", "Si -4.86 2.12 -4.75"]}, "run_times": ["the ground state of a slab in VASP, in PBEsol and then r²SCAN, with its answer to a field (84 atoms): 414 s on 16 vCPUs (AMD EPYC).", "the ground state of a slab in VASP, in PBEsol and then r²SCAN and then HSE06 (84 atoms): 712 s on 16 vCPUs (AMD EPYC).", "a core hole of a slab in VASP, in PBEsol and then r²SCAN, 5 runs (84 atoms): 187 to 327 s each on 16 vCPUs (AMD EPYC, Intel Xeon).", "a core hole of a slab in VASP, in PBEsol and then r²SCAN and then HSE06, 5 runs (84 atoms): 258 to 449 s each on 16 vCPUs (AMD EPYC, Intel Xeon)."]}